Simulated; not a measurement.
{"material": "amorphous Ge₀.₉Al₀.₁O₁.₉₅ on GaN", "family": "amorphous insulators on GaN and silicon carbide", "design": {"channel": "GaN", "host": "Ge", "guest": "Al", "share": 0.1, "nitrogen": 0}, "what": "one periodic stack of amorphous Ge₀.₉Al₀.₁O₁.₉₅ and GaN(0001), with two interfaces", "formula": "Al4Ga120Ge36H18N120O87", "method": "Quenched from the melt with the learned potential PET-MAD, and partly relaxed in r²SCAN with the channel's inner planes held. The barriers use this stack's line-up, HSE06 edges for the channel, and dielectric-dependent PBE0 edges for the vibrating glass. The channel is two mirrored halves, whose backs are capped with hydrogen and face each other across a gap.", "check_against_measurements": {"summary": "Barriers for holes were compared with 18 photoemission values from three groups, mostly of simple oxides on GaN. A change of insulator within one group's values was 0.63 eV off, against 1.03 eV for predicting no change, but among the metal oxides alone it was hardly better than predicting no change. Barriers for electrons failed the same check (1.6 eV off, no better than no change), and oxynitrides, the interface's own dipole and the other properties are unchecked.", "properties": {"barrier for holes": {"bar": "missed, with an error in a change of 0.63 eV, where 0.5 was allowed and predicting no change gives 1.03", "least_change_taken_as_resolved": "0.65 eV"}}, "failed": {"barrier for electrons": "an error in a change of 1.63 eV, against a bar of 0.50 and 1.60 for predicting no change"}}, "known_limit": "Against 12 measured cases on GaN and SiC, ten of this method's conduction edges were within about 0.8 eV, as often high as low. MgO's was about 3 eV too low, and that of an oxide of Al and Ti 1.5 eV too high. So a change in the barrier for electrons between insulators was no better than predicting none.", "caveats": ["By our own rule, a cell is partly crystallised if its cations' strongest Bragg peak is over half a perfect crystal's. Glassy ones have 0.15 to 0.4 of it, and some lie between.", "The hybrid's gaps of these glasses can miss those of real films by about 2 eV either way. Silica's is 9.9 eV against a measured 8.9 (Afanas'ev and Stesmans, 2000), and MgO's barriers on GaN are 2.3 eV for holes and 0.1 for electrons, against a measured 1.2 and 2.8 (Supardan and colleagues, 2019)."], "quench_ps": 13.8, "partly_crystallised": false, "strongest_bragg_peak_of_the_cations": 0.194, "barriers_ev": {"electrons": 1.157, "holes": 2.442}, "r2scan_gap_at_one_k_point_ev": 2.305, "largest_force_left_ev_angstrom": 0.049, "structure_from_learned_potential": {"lattice_angstrom": [[9.567, 5.524, 0.0], [-9.567, 5.524, 0.0], [0.0, 0.0, 48.007]], "sites_fractional": [["Ga", 0.9978, 0.5037, 0.5864], ["Ga", 0.1672, 0.8361, 0.584], ["Ga", 0.9996, 0.0062, 0.5851], ["Ga", 0.1735, 0.3353, 0.5861], ["Ga", 0.325, 0.6597, 0.5822], ["Ga", 0.3409, 0.1707, 0.5856], ["Ga", 0.5073, 0.4968, 0.5868], ["Ga", 0.671, 0.8485, 0.5838], ["Ga", 0.4971, 0.999, 0.5778], ["Ga", 0.671, 0.3332, 0.5846], ["Ga", 0.8376, 0.6746, 0.5848], ["Ga", 0.8195, 0.1611, 0.5866], ["N", 0.1602, 0.6676, 0.5699], ["N", 0.3314, 0.9996, 0.5706], ["N", 0.1722, 0.1677, 0.572], ["N", 0.341, 0.5001, 0.5711], ["N", 0.4948, 0.8298, 0.5712], ["N", 0.5044, 0.3322, 0.57], ["N", 0.6678, 0.675, 0.5733], ["N", 0.8385, 0.0076, 0.5689], ["N", 0.6618, 0.1623, 0.5691], ["N", 0.8324, 0.5046, 0.5712], ["N", 0.0047, 0.8422, 0.5707], ["N", 0.9995, 0.3329, 0.5748], ["Ga", 0.1646, 0.6665, 0.5301], ["Ga", 0.3313, 0.0003, 0.5297], ["Ga", 0.1672, 0.1664, 0.5313], ["Ga", 0.3348, 0.4987, 0.5307], ["Ga", 0.4996, 0.8315, 0.5296], ["Ga", 0.5005, 0.3332, 0.5304], ["Ga", 0.6665, 0.6671, 0.5316], ["Ga", 0.8348, 0.0014, 0.5297], ["Ga", 0.668, 0.1678, 0.5291], ["Ga", 0.8334, 0.501, 0.5308], ["Ga", 0.0004, 0.8349, 0.5306], ["Ga", 0.0002, 0.3332, 0.5321], ["N", 0.0, 0.5, 0.517], ["N", 0.1667, 0.8333, 0.517], ["N", 0.0, 0.0, 0.517], ["N", 0.1667, 0.3333, 0.517], ["N", 0.3333, 0.6667, 0.517], ["N", 0.3333, 0.1667, 0.517], ["N", 0.5, 0.5, 0.517], ["N", 0.6667, 0.8333, 0.517], ["N", 0.5, 0.0, 0.517], ["N", 0.6667, 0.3333, 0.517], ["N", 0.8333, 0.6667, 0.517], ["N", 0.8333, 0.1667, 0.517], ["Ga", 0.0, 0.5, 0.4763], ["Ga", 0.1667, 0.8333, 0.4763], ["Ga", 0.0, 0.0, 0.4763], ["Ga", 0.1667, 0.3333, 0.4763], ["Ga", 0.3333, 0.6667, 0.4763], ["Ga", 0.3333, 0.1667, 0.4763], ["Ga", 0.5, 0.5, 0.4763], ["Ga", 0.6667, 0.8333, 0.4763], ["Ga", 0.5, 0.0, 0.4763], ["Ga", 0.6667, 0.3333, 0.4763], ["Ga", 0.8333, 0.6667, 0.4763], ["Ga", 0.8333, 0.1667, 0.4763], ["N", 0.1667, 0.6667, 0.4629], ["N", 0.3333, 1.0, 0.4629], ["N", 0.1667, 0.1667, 0.4629], ["N", 0.3333, 0.5, 0.4629], ["N", 0.5, 0.8333, 0.4629], ["N", 0.5, 0.3333, 0.4629], ["N", 0.6667, 0.6667, 0.4629], ["N", 0.8333, 1.0, 0.4629], ["N", 0.6667, 0.1667, 0.4629], ["N", 0.8333, 0.5, 0.4629], ["N", 0.0, 0.8333, 0.4629], ["N", 1.0, 0.3333, 0.4629], ["Ga", 0.1667, 0.6667, 0.4222], ["Ga", 0.3333, 1.0, 0.4222], ["Ga", 0.1667, 0.1667, 0.4222], ["Ga", 0.3333, 0.5, 0.4222], ["Ga", 0.5, 0.8333, 0.4222], ["Ga", 0.5, 0.3333, 0.4222], ["Ga", 0.6667, 0.6667, 0.4222], ["Ga", 0.8333, 1.0, 0.4222], ["Ga", 0.6667, 0.1667, 0.4222], ["Ga", 0.8333, 0.5, 0.4222], ["Ga", 0.0, 0.8333, 0.4222], ["Ga", 1.0, 0.3333, 0.4222], ["N", 0.0, 0.5, 0.4088], ["N", 0.1667, 0.8333, 0.4088], ["N", 0.0, 0.0, 0.4088], ["N", 0.1667, 0.3333, 0.4088], ["N", 0.3333, 0.6667, 0.4088], ["N", 0.3333, 0.1667, 0.4088], ["N", 0.5, 0.5, 0.4088], ["N", 0.6667, 0.8333, 0.4088], ["N", 0.5, 0.0, 0.4088], ["N", 0.6667, 0.3333, 0.4088], ["N", 0.8333, 0.6667, 0.4088], ["N", 0.8333, 0.1667, 0.4088], ["Ga", 0.0, 0.5, 0.3681], ["Ga", 0.1667, 0.8333, 0.3681], ["Ga", 0.0, 0.0, 0.3681], ["Ga", 0.1667, 0.3333, 0.3681], ["Ga", 0.3333, 0.6667, 0.3681], ["Ga", 0.3333, 0.1667, 0.3681], ["Ga", 0.5, 0.5, 0.3681], ["Ga", 0.6667, 0.8333, 0.3681], ["Ga", 0.5, 0.0, 0.3681], ["Ga", 0.6667, 0.3333, 0.3681], ["Ga", 0.8333, 0.6667, 0.3681], ["Ga", 0.8333, 0.1667, 0.3681], ["N", 0.1667, 0.6667, 0.3547], ["N", 0.3333, 1.0, 0.3547], ["N", 0.1667, 0.1667, 0.3547], ["N", 0.3333, 0.5, 0.3547], ["N", 0.5, 0.8333, 0.3547], ["N", 0.5, 0.3333, 0.3547], ["N", 0.6667, 0.6667, 0.3547], ["N", 0.8333, 1.0, 0.3547], ["N", 0.6667, 0.1667, 0.3547], ["N", 0.8333, 0.5, 0.3547], ["N", 0.0, 0.8333, 0.3547], ["N", 1.0, 0.3333, 0.3547], ["H", 0.3333, 1.0, 0.3335], ["H", 0.1667, 0.1667, 0.3335], ["H", 0.3333, 0.5, 0.3335], ["H", 0.5, 0.8333, 0.3335], ["H", 0.6667, 0.6667, 0.3335], ["H", 0.6667, 0.1667, 0.3335], ["H", 0.8333, 0.5, 0.3335], ["H", 0.0, 0.8333, 0.3335], ["H", 1.0, 0.3333, 0.3335], ["Ga", 0.9874, 0.4862, 0.9992], ["Ga", 0.1671, 0.8349, 0.999], ["Ga", 0.0057, 0.0057, 0.0062], ["Ga", 0.1755, 0.345, 0.9983], ["Ga", 0.3387, 0.6741, 0.9996], ["Ga", 0.356, 0.1718, 0.9955], ["Ga", 0.5037, 0.5057, 0.001], ["Ga", 0.6693, 0.8385, 0.9999], ["Ga", 0.4975, 0.0157, 0.0007], ["Ga", 0.6583, 0.3189, 0.998], ["Ga", 0.8362, 0.6646, 0.0004], ["Ga", 0.8381, 0.1796, 0.0046], ["N", 0.1608, 0.6616, 0.0108], ["N", 0.3244, 0.9979, 0.015], ["N", 0.173, 0.1739, 0.0112], ["N", 0.3399, 0.5077, 0.0134], ["N", 0.504, 0.8448, 0.0121], ["N", 0.5062, 0.3429, 0.0137], ["N", 0.6713, 0.672, 0.013], ["N", 0.837, 0.0071, 0.0127], ["N", 0.6722, 0.166, 0.0163], ["N", 0.8277, 0.496, 0.0139], ["N", 0.0007, 0.8361, 0.0136], ["N", 0.0078, 0.3353, 0.015], ["Ga", 0.1653, 0.6657, 0.0528], ["Ga", 0.332, 0.0006, 0.0542], ["Ga", 0.171, 0.1703, 0.0531], ["Ga", 0.3343, 0.5007, 0.0539], ["Ga", 0.5003, 0.8357, 0.0534], ["Ga", 0.5011, 0.3339, 0.0535], ["Ga", 0.6672, 0.6663, 0.0539], ["Ga", 0.8326, 0.0006, 0.0548], ["Ga", 0.6664, 0.1671, 0.0555], ["Ga", 0.8318, 0.4981, 0.0537], ["Ga", 0.0007, 0.8322, 0.0546], ["Ga", 0.002, 0.3346, 0.0549], ["N", 0.0, 0.5, 0.0674], ["N", 0.1667, 0.8333, 0.0674], ["N", 0.0, 0.0, 0.0674], ["N", 0.1667, 0.3333, 0.0674], ["N", 0.3333, 0.6667, 0.0674], ["N", 0.3333, 0.1667, 0.0674], ["N", 0.5, 0.5, 0.0674], ["N", 0.6667, 0.8333, 0.0674], ["N", 0.5, 0.0, 0.0674], ["N", 0.6667, 0.3333, 0.0674], ["N", 0.8333, 0.6667, 0.0674], ["N", 0.8333, 0.1667, 0.0674], ["Ga", 0.0, 0.5, 0.1082], ["Ga", 0.1667, 0.8333, 0.1082], ["Ga", 0.0, 0.0, 0.1082], ["Ga", 0.1667, 0.3333, 0.1082], ["Ga", 0.3333, 0.6667, 0.1082], ["Ga", 0.3333, 0.1667, 0.1082], ["Ga", 0.5, 0.5, 0.1082], ["Ga", 0.6667, 0.8333, 0.1082], ["Ga", 0.5, 0.0, 0.1082], ["Ga", 0.6667, 0.3333, 0.1082], ["Ga", 0.8333, 0.6667, 0.1082], ["Ga", 0.8333, 0.1667, 0.1082], ["N", 0.1667, 0.6667, 0.1215], ["N", 0.3333, 1.0, 0.1215], ["N", 0.1667, 0.1667, 0.1215], ["N", 0.3333, 0.5, 0.1215], ["N", 0.5, 0.8333, 0.1215], ["N", 0.5, 0.3333, 0.1215], ["N", 0.6667, 0.6667, 0.1215], ["N", 0.8333, 1.0, 0.1215], ["N", 0.6667, 0.1667, 0.1215], ["N", 0.8333, 0.5, 0.1215], ["N", 0.0, 0.8333, 0.1215], ["N", 1.0, 0.3333, 0.1215], ["Ga", 0.1667, 0.6667, 0.1623], ["Ga", 0.3333, 1.0, 0.1623], ["Ga", 0.1667, 0.1667, 0.1623], ["Ga", 0.3333, 0.5, 0.1623], ["Ga", 0.5, 0.8333, 0.1623], ["Ga", 0.5, 0.3333, 0.1623], ["Ga", 0.6667, 0.6667, 0.1623], ["Ga", 0.8333, 1.0, 0.1623], ["Ga", 0.6667, 0.1667, 0.1623], ["Ga", 0.8333, 0.5, 0.1623], ["Ga", 0.0, 0.8333, 0.1623], ["Ga", 1.0, 0.3333, 0.1623], ["N", 0.0, 0.5, 0.1756], ["N", 0.1667, 0.8333, 0.1756], ["N", 0.0, 0.0, 0.1756], ["N", 0.1667, 0.3333, 0.1756], ["N", 0.3333, 0.6667, 0.1756], ["N", 0.3333, 0.1667, 0.1756], ["N", 0.5, 0.5, 0.1756], ["N", 0.6667, 0.8333, 0.1756], ["N", 0.5, 0.0, 0.1756], ["N", 0.6667, 0.3333, 0.1756], ["N", 0.8333, 0.6667, 0.1756], ["N", 0.8333, 0.1667, 0.1756], ["Ga", 0.0, 0.5, 0.2164], ["Ga", 0.1667, 0.8333, 0.2164], ["Ga", 0.0, 0.0, 0.2164], ["Ga", 0.1667, 0.3333, 0.2164], ["Ga", 0.3333, 0.6667, 0.2164], ["Ga", 0.3333, 0.1667, 0.2164], ["Ga", 0.5, 0.5, 0.2164], ["Ga", 0.6667, 0.8333, 0.2164], ["Ga", 0.5, 0.0, 0.2164], ["Ga", 0.6667, 0.3333, 0.2164], ["Ga", 0.8333, 0.6667, 0.2164], ["Ga", 0.8333, 0.1667, 0.2164], ["N", 0.1667, 0.6667, 0.2297], ["N", 0.3333, 1.0, 0.2297], ["N", 0.1667, 0.1667, 0.2297], ["N", 0.3333, 0.5, 0.2297], ["N", 0.5, 0.8333, 0.2297], ["N", 0.5, 0.3333, 0.2297], ["N", 0.6667, 0.6667, 0.2297], ["N", 0.8333, 1.0, 0.2297], ["N", 0.6667, 0.1667, 0.2297], ["N", 0.8333, 0.5, 0.2297], ["N", 0.0, 0.8333, 0.2297], ["N", 1.0, 0.3333, 0.2297], ["H", 0.3333, 1.0, 0.251], ["H", 0.1667, 0.1667, 0.251], ["H", 0.3333, 0.5, 0.251], ["H", 0.5, 0.8333, 0.251], ["H", 0.6667, 0.6667, 0.251], ["H", 0.6667, 0.1667, 0.251], ["H", 0.8333, 0.5, 0.251], ["H", 0.0, 0.8333, 0.251], ["H", 1.0, 0.3333, 0.251], ["Ge", 0.2613, 0.8787, 0.6581], ["O", 0.7652, 0.2899, 0.614], ["Ge", 0.7559, 0.3742, 0.8576], ["O", 0.85, 0.5568, 0.6631], ["O", 0.2654, 0.508, 0.6693], ["O", 0.3037, 0.945, 0.7973], ["O", 0.89, 0.5517, 0.8591], ["O", 0.3687, 0.2737, 0.8491], ["O", 0.2223, 0.888, 0.9629], ["O", 0.7023, 0.3216, 0.7676], ["O", 0.9683, 0.5135, 0.8041], ["O", 0.5274, 0.2091, 0.7193], ["Ge", 0.8054, 0.3399, 0.7962], ["O", 0.5659, 0.7627, 0.9122], ["O", 0.1461, 0.999, 0.8432], ["Ge", 0.2438, 0.5594, 0.9435], ["Ge", 0.422, 0.665, 0.7834], ["Al", 0.0987, 0.5832, 0.7755], ["O", 0.0942, 0.2244, 0.6731], ["Ge", 0.4772, 0.369, 0.9439], ["O", 0.927, 0.3656, 0.6673], ["O", 0.0326, 0.1822, 0.7672], ["O", 0.8721, 0.7565, 0.7018], ["O", 0.4939, 0.548, 0.8712], ["O", 0.24, 0.3997, 0.735], ["Al", 0.1337, 0.3405, 0.8927], ["O", 0.5059, 0.6671, 0.6368], ["Ge", 0.6105, 0.6987, 0.6666], ["O", 0.8508, 0.9545, 0.8042], ["O", 0.9066, 0.6673, 0.9657], ["O", 0.7004, 0.3425, 0.8232], ["O", 0.5316, 0.7865, 0.8089], ["Ge", 0.6284, 0.3573, 0.739], ["Ge", 0.3711, 0.3929, 0.7566], ["O", 0.8268, 0.0342, 0.9012], ["O", 0.635, 0.3092, 0.6594], ["Ge", 0.8709, 0.8689, 0.727], ["O", 0.248, 0.3441, 0.6205], ["O", 0.3365, 0.2732, 0.9656], ["O", 0.1647, 0.7456, 0.8433], ["Ge", 0.4082, 0.0345, 0.7148], ["O", 0.3793, 0.8185, 0.6573], ["O", 0.1973, 0.4553, 0.8638], ["O", 0.5392, 0.4503, 0.7432], ["Ge", 0.4121, 0.9075, 0.879], ["O", 0.9981, 0.77, 0.8107], ["O", 0.7361, 0.6949, 0.8103], ["Ge", 0.5622, 0.8317, 0.7222], ["O", 0.5918, 0.9991, 0.8843], ["O", 0.7725, 0.4692, 0.7185], ["O", 0.6143, 0.5562, 0.6809], ["Ge", 0.6894, 0.8139, 0.822], ["O", 0.3305, 0.9192, 0.9087], ["Al", 0.9571, 0.1467, 0.8017], ["O", 0.7081, 0.1999, 0.9238], ["O", 0.4188, 0.3297, 0.9102], ["Ge", 0.774, 0.5814, 0.6935], ["O", 0.8059, 0.0813, 0.6669], ["Ge", 0.2424, 0.9231, 0.8318], ["Ge", 0.1921, 0.8886, 0.7687], ["Ge", 0.6707, 0.897, 0.8882], ["O", 0.8141, 0.2606, 0.8674], ["O", 0.2988, 0.2166, 0.762], ["O", 0.2489, 0.616, 0.6168], ["O", 0.0956, 0.7586, 0.671], ["Ge", 0.0601, 0.3184, 0.743], ["O", 0.0387, 0.7962, 0.9151], ["Ge", 0.1913, 0.813, 0.9304], ["O", 0.7428, 0.6706, 0.919], ["O", 0.826, 0.7663, 0.7575], ["O", 0.7439, 0.9204, 0.724], ["O", 0.993, 0.3134, 0.9122], ["Ge", 0.9925, 0.6931, 0.6404], ["O", 0.7747, 0.8283, 0.6566], ["Ge", 0.8934, 0.8177, 0.7909], ["O", 0.5207, 0.5436, 0.9573], ["Ge", 0.3437, 0.6513, 0.6469], ["O", 0.8668, 0.4979, 0.9189], ["O", 0.4887, 0.7153, 0.7497], ["O", 0.3999, 0.4968, 0.7863], ["O", 0.1433, 0.4236, 0.9663], ["O", 0.8844, 0.7309, 0.6209], ["O", 0.4052, 0.1619, 0.6208], ["Ge", 0.9442, 0.2307, 0.6813], ["O", 0.628, 0.3727, 0.8784], ["Al", 0.1272, 0.0992, 0.7537], ["O", 0.2679, 0.9819, 0.738], ["O", 0.0906, 0.7178, 0.7593], ["Ge", 0.4961, 0.3125, 0.642], ["O", 0.076, 0.9567, 0.7769], ["O", 0.1733, 0.8473, 0.6237], ["O", 0.5787, 0.4594, 0.6193], ["Ge", 0.8279, 0.1949, 0.9001], ["O", 0.7019, 0.9773, 0.6144], ["O", 0.012, 0.4256, 0.7589], ["Ge", 0.1826, 0.1706, 0.8498], ["O", 0.5181, 0.7395, 0.6909], ["O", 0.6439, 0.3947, 0.9547], ["Ge", 0.9946, 0.6386, 0.8313], ["Ge", 0.8107, 0.3864, 0.6461], ["O", 0.3972, 0.7457, 0.8702], ["O", 0.7121, 0.8449, 0.8572], ["Ge", 0.3542, 0.5774, 0.8779], ["Ge", 0.6354, 0.7095, 0.9394], ["O", 0.2632, 0.6512, 0.7888], ["O", 0.7183, 0.8411, 0.9633], ["O", 0.3794, 0.3168, 0.6663], ["O", 0.3831, 0.691, 0.9621], ["O", 0.1537, 0.638, 0.9299], ["Ge", 0.4756, 0.3801, 0.8755], ["O", 0.9358, 0.238, 0.7172], ["O", 0.3436, 0.0225, 0.6804], ["O", 0.9729, 0.536, 0.6241], ["O", 0.8434, 0.2103, 0.8015], ["O", 0.0302, 0.02, 0.7241], ["Ge", 0.8879, 0.6599, 0.9297], ["Ge", 0.2451, 0.3479, 0.6565], ["O", 0.0924, 0.205, 0.8248], ["O", 0.1376, 0.1924, 0.8832], ["O", 0.4919, 0.941, 0.7222], ["O", 0.2861, 0.4925, 0.9131], ["O", 0.5094, 0.1531, 0.9764], ["Ge", 0.8241, 0.9858, 0.6399], ["Ge", 0.7734, 0.3573, 0.941], ["O", 0.9807, 0.0486, 0.6219], ["O", 0.8472, 0.3439, 0.9727], ["O", 0.397, 0.997, 0.8512]]}, "structure_after_r2scan": {"lattice_angstrom": [[9.567, 5.524, 0.0], [-9.567, 5.524, 0.0], [0.0, 0.0, 48.007]], "sites_fractional": [["Ga", 0.0006, 0.5027, 0.5855], ["Ga", 0.1679, 0.8351, 0.5843], ["Ga", 0.9967, 0.004, 0.5854], ["Ga", 0.1789, 0.3349, 0.5856], ["Ga", 0.3272, 0.6588, 0.5824], ["Ga", 0.3398, 0.1667, 0.5851], ["Ga", 0.5106, 0.4923, 0.5863], ["Ga", 0.6675, 0.8411, 0.5844], ["Ga", 0.4978, 0.0004, 0.5787], ["Ga", 0.6677, 0.3353, 0.5858], ["Ga", 0.8393, 0.6718, 0.5852], ["Ga", 0.827, 0.1759, 0.5845], ["N", 0.1629, 0.6675, 0.5703], ["N", 0.3303, 0.9968, 0.5702], ["N", 0.1695, 0.1634, 0.5718], ["N", 0.3446, 0.4996, 0.571], ["N", 0.4948, 0.8302, 0.5713], ["N", 0.5001, 0.3285, 0.5691], ["N", 0.6695, 0.671, 0.5733], ["N", 0.8334, 0.0095, 0.5705], ["N", 0.6603, 0.165, 0.569], ["N", 0.8331, 0.5017, 0.5714], ["N", 0.0039, 0.8403, 0.5712], ["N", 0.0074, 0.3367, 0.5735], ["Ga", 0.1651, 0.6668, 0.5302], ["Ga", 0.3315, 0.9999, 0.5296], ["Ga", 0.167, 0.1657, 0.5312], ["Ga", 0.3354, 0.4989, 0.5307], ["Ga", 0.4995, 0.832, 0.5299], ["Ga", 0.4999, 0.3327, 0.5299], ["Ga", 0.6667, 0.6663, 0.5315], ["Ga", 0.8342, 0.0019, 0.5305], ["Ga", 0.6669, 0.1679, 0.5291], ["Ga", 0.8329, 0.5002, 0.5309], ["Ga", 0.0005, 0.8347, 0.5308], ["Ga", 0.0019, 0.3342, 0.5314], ["N", 0.0, 0.5, 0.517], ["N", 0.1667, 0.8333, 0.517], ["N", 0.0, 0.0, 0.517], ["N", 0.1667, 0.3333, 0.517], ["N", 0.3333, 0.6667, 0.517], ["N", 0.3333, 0.1667, 0.517], ["N", 0.5, 0.5, 0.517], ["N", 0.6667, 0.8333, 0.517], ["N", 0.5, 0.0, 0.517], ["N", 0.6667, 0.3333, 0.517], ["N", 0.8333, 0.6667, 0.517], ["N", 0.8333, 0.1667, 0.517], ["Ga", 0.0, 0.5, 0.4763], ["Ga", 0.1667, 0.8333, 0.4763], ["Ga", 0.0, 0.0, 0.4763], ["Ga", 0.1667, 0.3333, 0.4763], ["Ga", 0.3333, 0.6667, 0.4763], ["Ga", 0.3333, 0.1667, 0.4763], ["Ga", 0.5, 0.5, 0.4763], ["Ga", 0.6667, 0.8333, 0.4763], ["Ga", 0.5, 0.0, 0.4763], ["Ga", 0.6667, 0.3333, 0.4763], ["Ga", 0.8333, 0.6667, 0.4763], ["Ga", 0.8333, 0.1667, 0.4763], ["N", 0.1667, 0.6667, 0.4629], ["N", 0.3333, 1.0, 0.4629], ["N", 0.1667, 0.1667, 0.4629], ["N", 0.3333, 0.5, 0.4629], ["N", 0.5, 0.8333, 0.4629], ["N", 0.5, 0.3333, 0.4629], ["N", 0.6667, 0.6667, 0.4629], ["N", 0.8333, 1.0, 0.4629], ["N", 0.6667, 0.1667, 0.4629], ["N", 0.8333, 0.5, 0.4629], ["N", 0.0, 0.8333, 0.4629], ["N", 1.0, 0.3333, 0.4629], ["Ga", 0.1667, 0.6667, 0.4222], ["Ga", 0.3333, 1.0, 0.4222], ["Ga", 0.1667, 0.1667, 0.4222], ["Ga", 0.3333, 0.5, 0.4222], ["Ga", 0.5, 0.8333, 0.4222], ["Ga", 0.5, 0.3333, 0.4222], ["Ga", 0.6667, 0.6667, 0.4222], ["Ga", 0.8333, 1.0, 0.4222], ["Ga", 0.6667, 0.1667, 0.4222], ["Ga", 0.8333, 0.5, 0.4222], ["Ga", 0.0, 0.8333, 0.4222], ["Ga", 1.0, 0.3333, 0.4222], ["N", 0.0, 0.5, 0.4088], ["N", 0.1667, 0.8333, 0.4088], ["N", 0.0, 0.0, 0.4088], ["N", 0.1667, 0.3333, 0.4088], ["N", 0.3333, 0.6667, 0.4088], ["N", 0.3333, 0.1667, 0.4088], ["N", 0.5, 0.5, 0.4088], ["N", 0.6667, 0.8333, 0.4088], ["N", 0.5, 0.0, 0.4088], ["N", 0.6667, 0.3333, 0.4088], ["N", 0.8333, 0.6667, 0.4088], ["N", 0.8333, 0.1667, 0.4088], ["Ga", 0.0, 0.5, 0.3681], ["Ga", 0.1667, 0.8333, 0.3681], ["Ga", 0.0, 0.0, 0.3681], ["Ga", 0.1667, 0.3333, 0.3681], ["Ga", 0.3333, 0.6667, 0.3681], ["Ga", 0.3333, 0.1667, 0.3681], ["Ga", 0.5, 0.5, 0.3681], ["Ga", 0.6667, 0.8333, 0.3681], ["Ga", 0.5, 0.0, 0.3681], ["Ga", 0.6667, 0.3333, 0.3681], ["Ga", 0.8333, 0.6667, 0.3681], ["Ga", 0.8333, 0.1667, 0.3681], ["N", 0.1667, 0.6667, 0.3547], ["N", 0.3333, 1.0, 0.3547], ["N", 0.1667, 0.1667, 0.3547], ["N", 0.3333, 0.5, 0.3547], ["N", 0.5, 0.8333, 0.3547], ["N", 0.5, 0.3333, 0.3547], ["N", 0.6667, 0.6667, 0.3547], ["N", 0.8333, 1.0, 0.3547], ["N", 0.6667, 0.1667, 0.3547], ["N", 0.8333, 0.5, 0.3547], ["N", 0.0, 0.8333, 0.3547], ["N", 1.0, 0.3333, 0.3547], ["H", 0.3333, 1.0, 0.3335], ["H", 0.1667, 0.1667, 0.3335], ["H", 0.3333, 0.5, 0.3335], ["H", 0.5, 0.8333, 0.3335], ["H", 0.6667, 0.6667, 0.3335], ["H", 0.6667, 0.1667, 0.3335], ["H", 0.8333, 0.5, 0.3335], ["H", 0.0, 0.8333, 0.3335], ["H", 1.0, 0.3333, 0.3335], ["Ga", 0.9846, 0.4863, 0.9994], ["Ga", 0.1664, 0.8322, 0.9994], ["Ga", 0.0046, 0.0025, 0.0059], ["Ga", 0.1737, 0.3367, 0.999], ["Ga", 0.3367, 0.6695, 0.9994], ["Ga", 0.3541, 0.1651, 0.9961], ["Ga", 0.5016, 0.5021, 0.0008], ["Ga", 0.6677, 0.8349, 0.9994], ["Ga", 0.4986, 0.012, 0.0009], ["Ga", 0.6559, 0.3135, 0.9984], ["Ga", 0.8333, 0.6615, 0.0003], ["Ga", 0.8378, 0.1796, 0.0032], ["N", 0.1603, 0.659, 0.0109], ["N", 0.3248, 0.9942, 0.0152], ["N", 0.1717, 0.1688, 0.0122], ["N", 0.3376, 0.5035, 0.0134], ["N", 0.502, 0.8403, 0.0117], ["N", 0.5042, 0.3391, 0.0135], ["N", 0.6691, 0.669, 0.0129], ["N", 0.8356, 0.0052, 0.0117], ["N", 0.6723, 0.1633, 0.0167], ["N", 0.8252, 0.4931, 0.0137], ["N", 0.9987, 0.8322, 0.0133], ["N", 0.0076, 0.3358, 0.0145], ["Ga", 0.1654, 0.6652, 0.0529], ["Ga", 0.3321, 0.0003, 0.0544], ["Ga", 0.1702, 0.1692, 0.0535], ["Ga", 0.3339, 0.5002, 0.0539], ["Ga", 0.4999, 0.8351, 0.0533], ["Ga", 0.5008, 0.3337, 0.0535], ["Ga", 0.6669, 0.666, 0.0538], ["Ga", 0.8323, 0.0008, 0.0544], ["Ga", 0.6667, 0.1669, 0.0556], ["Ga", 0.8315, 0.4979, 0.0537], ["Ga", 0.0004, 0.8318, 0.0545], ["Ga", 0.0017, 0.3345, 0.0546], ["N", 0.0, 0.5, 0.0674], ["N", 0.1667, 0.8333, 0.0674], ["N", 0.0, 0.0, 0.0674], ["N", 0.1667, 0.3333, 0.0674], ["N", 0.3333, 0.6667, 0.0674], ["N", 0.3333, 0.1667, 0.0674], ["N", 0.5, 0.5, 0.0674], ["N", 0.6667, 0.8333, 0.0674], ["N", 0.5, 0.0, 0.0674], ["N", 0.6667, 0.3333, 0.0674], ["N", 0.8333, 0.6667, 0.0674], ["N", 0.8333, 0.1667, 0.0674], ["Ga", 0.0, 0.5, 0.1082], ["Ga", 0.1667, 0.8333, 0.1082], ["Ga", 0.0, 0.0, 0.1082], ["Ga", 0.1667, 0.3333, 0.1082], ["Ga", 0.3333, 0.6667, 0.1082], ["Ga", 0.3333, 0.1667, 0.1082], ["Ga", 0.5, 0.5, 0.1082], ["Ga", 0.6667, 0.8333, 0.1082], ["Ga", 0.5, 0.0, 0.1082], ["Ga", 0.6667, 0.3333, 0.1082], ["Ga", 0.8333, 0.6667, 0.1082], ["Ga", 0.8333, 0.1667, 0.1082], ["N", 0.1667, 0.6667, 0.1215], ["N", 0.3333, 1.0, 0.1215], ["N", 0.1667, 0.1667, 0.1215], ["N", 0.3333, 0.5, 0.1215], ["N", 0.5, 0.8333, 0.1215], ["N", 0.5, 0.3333, 0.1215], ["N", 0.6667, 0.6667, 0.1215], ["N", 0.8333, 1.0, 0.1215], ["N", 0.6667, 0.1667, 0.1215], ["N", 0.8333, 0.5, 0.1215], ["N", 0.0, 0.8333, 0.1215], ["N", 1.0, 0.3333, 0.1215], ["Ga", 0.1667, 0.6667, 0.1623], ["Ga", 0.3333, 1.0, 0.1623], ["Ga", 0.1667, 0.1667, 0.1623], ["Ga", 0.3333, 0.5, 0.1623], ["Ga", 0.5, 0.8333, 0.1623], ["Ga", 0.5, 0.3333, 0.1623], ["Ga", 0.6667, 0.6667, 0.1623], ["Ga", 0.8333, 1.0, 0.1623], ["Ga", 0.6667, 0.1667, 0.1623], ["Ga", 0.8333, 0.5, 0.1623], ["Ga", 0.0, 0.8333, 0.1623], ["Ga", 1.0, 0.3333, 0.1623], ["N", 0.0, 0.5, 0.1756], ["N", 0.1667, 0.8333, 0.1756], ["N", 0.0, 0.0, 0.1756], ["N", 0.1667, 0.3333, 0.1756], ["N", 0.3333, 0.6667, 0.1756], ["N", 0.3333, 0.1667, 0.1756], ["N", 0.5, 0.5, 0.1756], ["N", 0.6667, 0.8333, 0.1756], ["N", 0.5, 0.0, 0.1756], ["N", 0.6667, 0.3333, 0.1756], ["N", 0.8333, 0.6667, 0.1756], ["N", 0.8333, 0.1667, 0.1756], ["Ga", 0.0, 0.5, 0.2164], ["Ga", 0.1667, 0.8333, 0.2164], ["Ga", 0.0, 0.0, 0.2164], ["Ga", 0.1667, 0.3333, 0.2164], ["Ga", 0.3333, 0.6667, 0.2164], ["Ga", 0.3333, 0.1667, 0.2164], ["Ga", 0.5, 0.5, 0.2164], ["Ga", 0.6667, 0.8333, 0.2164], ["Ga", 0.5, 0.0, 0.2164], ["Ga", 0.6667, 0.3333, 0.2164], ["Ga", 0.8333, 0.6667, 0.2164], ["Ga", 0.8333, 0.1667, 0.2164], ["N", 0.1667, 0.6667, 0.2297], ["N", 0.3333, 1.0, 0.2297], ["N", 0.1667, 0.1667, 0.2297], ["N", 0.3333, 0.5, 0.2297], ["N", 0.5, 0.8333, 0.2297], ["N", 0.5, 0.3333, 0.2297], ["N", 0.6667, 0.6667, 0.2297], ["N", 0.8333, 1.0, 0.2297], ["N", 0.6667, 0.1667, 0.2297], ["N", 0.8333, 0.5, 0.2297], ["N", 0.0, 0.8333, 0.2297], ["N", 1.0, 0.3333, 0.2297], ["H", 0.3333, 1.0, 0.251], ["H", 0.1667, 0.1667, 0.251], ["H", 0.3333, 0.5, 0.251], ["H", 0.5, 0.8333, 0.251], ["H", 0.6667, 0.6667, 0.251], ["H", 0.6667, 0.1667, 0.251], ["H", 0.8333, 0.5, 0.251], ["H", 0.0, 0.8333, 0.251], ["H", 1.0, 0.3333, 0.251], ["Ge", 0.262, 0.854, 0.6584], ["O", 0.7764, 0.2751, 0.6134], ["Ge", 0.729, 0.3403, 0.8572], ["O", 0.8528, 0.5351, 0.6634], ["O", 0.2614, 0.4798, 0.6688], ["O", 0.2876, 0.9143, 0.8016], ["O", 0.8609, 0.5181, 0.8587], ["O", 0.3425, 0.2379, 0.8501], ["O", 0.211, 0.8781, 0.9628], ["O", 0.6932, 0.29, 0.7669], ["O", 0.953, 0.4808, 0.8046], ["O", 0.5143, 0.1868, 0.7187], ["Ge", 0.7898, 0.3081, 0.7963], ["O", 0.545, 0.7352, 0.9109], ["O", 0.111, 0.967, 0.8436], ["Ge", 0.2274, 0.531, 0.9449], ["Ge", 0.4142, 0.6396, 0.784], ["Al", 0.0908, 0.5536, 0.777], ["O", 0.1018, 0.1987, 0.6719], ["Ge", 0.4663, 0.3511, 0.944], ["O", 0.9434, 0.3499, 0.666], ["O", 0.0261, 0.1573, 0.7672], ["O", 0.8851, 0.7294, 0.7039], ["O", 0.4715, 0.5184, 0.8691], ["O", 0.2404, 0.3779, 0.7359], ["Al", 0.1119, 0.3204, 0.8925], ["O", 0.5042, 0.629, 0.6388], ["Ge", 0.6108, 0.6736, 0.6686], ["O", 0.8426, 0.9287, 0.8039], ["O", 0.8897, 0.6579, 0.9648], ["O", 0.6792, 0.3077, 0.8224], ["O", 0.5274, 0.7657, 0.8084], ["Ge", 0.6224, 0.3313, 0.7385], ["Ge", 0.3691, 0.3686, 0.7575], ["O", 0.8041, 0.0091, 0.902], ["O", 0.6449, 0.2859, 0.6587], ["Ge", 0.872, 0.8425, 0.7273], ["O", 0.2565, 0.3274, 0.6191], ["O", 0.3273, 0.2483, 0.9649], ["O", 0.1392, 0.7123, 0.8462], ["Ge", 0.4079, 0.0087, 0.7156], ["O", 0.3787, 0.7917, 0.6587], ["O", 0.1753, 0.4268, 0.8624], ["O", 0.5374, 0.427, 0.7441], ["Ge", 0.3874, 0.8662, 0.8799], ["O", 0.9874, 0.7396, 0.8112], ["O", 0.7287, 0.6705, 0.811], ["Ge", 0.5606, 0.8076, 0.7227], ["O", 0.5682, 0.9688, 0.8833], ["O", 0.7699, 0.4386, 0.7186], ["O", 0.6188, 0.5331, 0.683], ["Ge", 0.6823, 0.7903, 0.8222], ["O", 0.3126, 0.8262, 0.9125], ["Al", 0.9447, 0.12, 0.8011], ["O", 0.6891, 0.1788, 0.9242], ["O", 0.4015, 0.3193, 0.9106], ["Ge", 0.7794, 0.5575, 0.6942], ["O", 0.809, 0.0654, 0.6661], ["Ge", 0.2098, 0.8899, 0.8348], ["Ge", 0.1887, 0.8622, 0.771], ["Ge", 0.6525, 0.8714, 0.8876], ["O", 0.7889, 0.2283, 0.8672], ["O", 0.2939, 0.1922, 0.7634], ["O", 0.2546, 0.5999, 0.6169], ["O", 0.0964, 0.7349, 0.6712], ["Ge", 0.0596, 0.2959, 0.7428], ["O", 0.029, 0.7653, 0.9146], ["Ge", 0.1677, 0.7729, 0.9339], ["O", 0.7302, 0.66, 0.9182], ["O", 0.8214, 0.74, 0.758], ["O", 0.7422, 0.8898, 0.7242], ["O", 0.9698, 0.2926, 0.9117], ["Ge", 0.9914, 0.6761, 0.6408], ["O", 0.778, 0.8085, 0.6621], ["Ge", 0.886, 0.7917, 0.7914], ["O", 0.5102, 0.5263, 0.9575], ["Ge", 0.3454, 0.6265, 0.6473], ["O", 0.8469, 0.4777, 0.9178], ["O", 0.4735, 0.6943, 0.7501], ["O", 0.4003, 0.4749, 0.7869], ["O", 0.1479, 0.376, 0.9631], ["O", 0.8845, 0.7178, 0.622], ["O", 0.4173, 0.1488, 0.6188], ["Ge", 0.9538, 0.2101, 0.6799], ["O", 0.6007, 0.3372, 0.878], ["Al", 0.1227, 0.0745, 0.7551], ["O", 0.276, 0.954, 0.741], ["O", 0.0878, 0.6918, 0.7613], ["Ge", 0.5094, 0.2938, 0.6412], ["O", 0.0713, 0.9307, 0.7779], ["O", 0.1774, 0.8338, 0.6243], ["O", 0.5998, 0.4358, 0.6168], ["Ge", 0.8051, 0.1687, 0.9003], ["O", 0.6742, 0.9128, 0.6192], ["O", 0.0088, 0.3996, 0.7592], ["Ge", 0.1567, 0.1416, 0.8509], ["O", 0.511, 0.7071, 0.6925], ["O", 0.6358, 0.3838, 0.9536], ["Ge", 0.9742, 0.604, 0.832], ["Ge", 0.8228, 0.3685, 0.6458], ["O", 0.3888, 0.72, 0.8652], ["O", 0.7064, 0.8261, 0.8573], ["Ge", 0.334, 0.5517, 0.8755], ["Ge", 0.6182, 0.692, 0.9392], ["O", 0.2533, 0.618, 0.7913], ["O", 0.6992, 0.8282, 0.9621], ["O", 0.3907, 0.3002, 0.6645], ["O", 0.3711, 0.6682, 0.9616], ["O", 0.1106, 0.5961, 0.9436], ["Ge", 0.452, 0.3515, 0.8753], ["O", 0.9434, 0.2177, 0.7159], ["O", 0.3411, 0.9951, 0.6815], ["O", 0.9758, 0.5232, 0.6238], ["O", 0.8266, 0.1778, 0.8011], ["O", 0.031, 0.9943, 0.7251], ["Ge", 0.8694, 0.6399, 0.929], ["Ge", 0.2518, 0.3256, 0.6553], ["O", 0.0761, 0.1821, 0.8249], ["O", 0.1133, 0.1693, 0.884], ["O", 0.5101, 0.933, 0.7217], ["O", 0.2604, 0.4824, 0.9112], ["O", 0.5109, 0.1474, 0.9764], ["Ge", 0.8159, 0.9537, 0.641], ["Ge", 0.7611, 0.339, 0.9408], ["O", 0.9725, 0.0258, 0.6227], ["O", 0.8413, 0.3334, 0.9724], ["O", 0.3514, 0.967, 0.858]]}, "definitions": "The barrier for holes is the channel's valence edge less the insulator's, and that for electrons is the insulator's conduction edge less the channel's. By our own rule, the glass's valence edge passes over one filled level for every 20 anions, which in oxides usually puts it 0.2 to 0.7 eV under the highest, and with nitrogen can put it further. Its conduction edge passes over up to as many empty levels that are spread over fewer than ten atoms.", "run_times": ["r²SCAN and HSE06 on the channel's crystal (4 atoms): 11 s on 16 vCPUs (Intel Xeon).", "melt, quench and vibrations of the glass with PET-MAD, 6 runs (115 atoms): 907 to 3,920 s each on 4 vCPUs (AMD EPYC, Intel Xeon).", "r²SCAN relaxation of the glass in the DFT code, 6 runs (115 atoms): 128 to 476 s each on 16 vCPUs (AMD EPYC, Intel Xeon).", "levels of the glass in the DFT code, once with HSE06 and twice with dielectric-dependent PBE0, 6 runs (115 atoms): 392 to 1,211 s each on 16 vCPUs (AMD EPYC).", "melt and quench of the insulator on the channel with PET-MAD, 10 runs (295 atoms): 743 to 2,589 s each on 16 vCPUs (AMD EPYC, Intel Xeon).", "r²SCAN relaxation of the stack in the DFT code, 10 runs (385 atoms): 401 to 747 s each on 16 vCPUs (AMD EPYC)."]}